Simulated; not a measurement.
{"formula": "Bi2Te3", "space_group": "R-3m", "property": "barrier to an atom's migration", "of": {"atom": "Te", "mechanism": "interstitial", "path": "the easiest"}, "method": {"name": "HSE06 in a supercell, on paths from nudged elastic bands in the learned potential PET-MAD", "program": "The DFT code, with UPET 0.3.1 and ASE 3.30 for the paths", "known_error": "In our tests on 21 barriers of charged defects in insulators, nearly all of them vacancies, HSE06 missed the measured one by 0.16 eV on average and was too low in 17, where r²SCAN missed by 0.13 eV; none of those defects was neutral."}, "notes": ["The barrier is the least energy, above the lowest form of one isolated interstitial, at which the hops that were found join into an endless path. The energy to make the interstitial, its binding to other defects, and zero-point motion are left out.", "The supercell has 80 atoms and repeats every 14.6 Å, with the crystal's lattice held. The supercell is neutral, but its interstitial may pass charge to the crystal's bands, and a real one may be charged. The lattice is r²SCAN+rVV10's, and HSE06's own could give another barrier. Nothing is added to HSE06 for the dispersion forces that the ground state's method has.", "The potential's own values and the hops' lengths come from structures that the learned potential PET-MAD relaxed and DFT didn't. The potential was trained on r²SCAN.", "HSE06 samples the supercell's whole zone with a mesh of 4 k-points.", "An element's sites are numbered in the order in which the structure lists them.", "Fixed settings of the search for hops, unless a run says otherwise: BFGS relaxes the defect's forms to 0.015 eV/Å or for 150 steps, whichever comes first. A band starts with 5 to 9 images between its ends, and has springs of 1 eV/Å² and the improved tangent. FIRE moves it to 0.3 eV/Å or for 25 steps, and then, with its top image climbing and looser limits for the others, to 0.04 eV/Å or for 80 steps. A band that passes a resting place is split there. A top image that hasn't settled is then moved on its own, by BFGS. A hop is given up if its ends relax to other places, if over 0.12 eV/Å is left on its top image, or if an atom jumps over 2.2 Å between images. In a larger cell BFGS relaxes each form and saddle to 0.01 eV/Å or for 110 steps, with a saddle kept from moving along its band. Any band still running 120 minutes into the search is stopped, and so is any relaxation at 180 minutes.", "Fixed settings of DFT's correction of a hop: it takes up to 10 quasi-Newton steps, which start from the potential's force constants and move no atom over 0.2 Å. They end once the next is predicted to change the energy by under 0.02 eV, or 0.06 after the last that is allowed, and that change is added. A saddle whose first forces reach 0.15 eV/Å (rms) is also tested by a step off it, if any step is left. HSE06 takes its own such steps after the semilocal functional's, from that one's geometry and force constants wherever it has settled the cell.", "The values leave out spin–orbit coupling.", "The remaining notes are on the crystal's structure and ground state.", "The ground state's two gaps alone don't show whether spin–orbit coupling has inverted the bands.", "Without spin–orbit coupling, the gap in r²SCAN+rVV10 of a compound of Pb, Bi or Po can be far wider than the real one, as it is in PbTe and Bi₂Te₃.", "With spin–orbit coupling a gap in r²SCAN+rVV10 is usually too narrow, unless the bands are inverted, so it needn't be nearer the real one than the gap without."], "caution": "Some of these results are doubtful; see the notes after them.", "structure": {"cell": {"a": 4.393, "c": 31.47}, "sites": [["Bi", "6c", 0, 0, 0.3982], ["Te", "3a", 0, 0, 0], ["Te", "6c", 0, 0, 0.2141]], "relaxed_in": "r²SCAN+rVV10", "starting_structure": "a measured one from the Crystallography Open Database"}, "values": {"barrier_eV": 0.86, "path_crosses_the_crystal": "in the ab plane", "hops_calculated_in_DFT": [{"between": "form D and form C", "length_Å": 1.11, "saddle_above_the_lowest_form_eV": 0.86}], "energy_above_the_lowest_form_eV": {"form A": 0.0, "form D": 0.8, "form C": 0.86}, "by_the_learned_potential_alone": {"barrier_without_size_correction_eV": 0.62, "energies_along_the_limiting_hop_without_size_correction_eV": [0.61, 0.62, 0.62, 0.61, 0.6, 0.59, 0.58], "limiting_hop_bows_by_Å": 0.2}}, "ground_state": {"method": "r²SCAN+rVV10", "program": "dft", "energy_above_hull_meV_per_atom": 0, "magnetic_order": "none"}, "notes_on_the_results": {"notes": ["As the potential relaxes it in this supercell, without DFT, the interstitial can rest in several forms. Form A is a pair of Te atoms 2.71 Å apart, in place of one on a site of Te2. Form B, which is 0.55 eV higher, is at (0.33, 0.67, 0.17), with 2 Bi at 3.50 Å and 6 Te at 3.08 Å. Form C, which is 0.58 eV higher, is at (0.54, 0.08, 0.17), with 2 Bi at 3.63 to 4.02 Å and 3 Te at 2.70 to 2.98 Å. Form D, which is 0.61 eV higher, is at (0.33, 0.17, 0.17), with 2 Te at 2.77 Å.", "The limiting hop runs uphill nearly all the way, so the barrier is the interstitial's own energy at its upper end, from which it has next to no barrier against falling back.", "The barrier isn't corrected for the strain between the defect and its periodic copies, which is often worth 0.1 eV. The potential's correction, from a cell of 320 atoms (22.8 Å), wasn't applied, since the potential is too far from HSE06 here.", "Where the potential has the limiting hop's saddle, the moving Te has 2 Bi at 3.72 to 4.02 Å, 2 Te at 2.65 to 2.94 Å and 2 more Te at 3.22 to 3.64 Å (of the other atoms the nearest is Te, at 3.81 Å). If its nearest Bi at the saddle had stayed where they are in the perfect crystal, they would be 3.59 to 3.71 Å away.", "For comparison, r²SCAN+rVV10 by the DFT code puts the limiting saddle 0.80 eV above the same form of the interstitial, in the same supercell, where HSE06 has 0.86.", "The interstitial and the saddle were both started with a spin, and ended with none.", "On the interstitial as r²SCAN+rVV10 had relaxed it, HSE06 found forces of 0.09 eV/Å (rms), and took 1 step, which moved atoms by up to 0.04 Å. On the saddle as r²SCAN+rVV10 had relaxed it, HSE06 found forces of 0.10 eV/Å (rms), and took 1 step, which moved atoms by up to 0.10 Å.", "For such a defect a potential can be much farther from DFT than for a simple ion in a salt. To the potential this lattice is squeezed, with a mean pressure of 0.8 GPa, which can shift its own values.", "In the supercell the potential has 0.62 eV for the saddle that limits its own easiest path, and on the same structures, with no atom moved, a second potential, PET-OMat, has 0.58 eV.", "The search follows a limited number of forms and hops, and can miss a lower path. Of 4 candidate hops, all were followed to a saddle, and 1 of those proved to be several hops in a row.", "The remaining notes are on the crystal's structure and ground state.", "Learned potentials relaxed some other structures of this formula and put them higher, and DFT didn't calculate them, so one may still be lower."]}, "run_times": {"this_property": ["HSE06 single point (5 atoms, 50 k-points): 12 s on 16 vCPUs (AMD EPYC).", "HSE06 single point, 8 runs (81 atoms, 4 k-points, spin-polarised): 1.8 to 4.3 h each on 32 vCPUs, summing to 25 h.", "r²SCAN+rVV10 single point (5 atoms, 50 k-points): 5 s on 4 vCPUs (AMD EPYC).", "r²SCAN+rVV10 single point, 9 runs (81 atoms, 4 k-points, spin-polarised): 7.8 to 18 min each on 16 vCPUs, summing to 89 min.", "The learned potential PET-MAD, relaxations and nudged elastic bands for an interstitial's hops (81 atoms, at least 4 paths, minima and saddles relaxed again with 321 atoms): 4.1 min on 16 vCPUs (Intel Xeon).", "The learned potential PET-MAD, finite-difference Hessian to precondition DFT's steps, 4 runs (81 atoms): 50 to 57 s each on 4 vCPUs (AMD EPYC), summing to 3.7 min.", "Together these used 837 vCPU-hours."]}}